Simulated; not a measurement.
{"formula": "Mg2WO5", "space_group": "Cmcm", "property": "Seebeck coefficient against doping and temperature", "of": {"carriers": "electrons"}, "method": {"name": "Boltzmann equation at a constant relaxation time, on HSE06's bands with spin–orbit coupling, as our own script fitted them to its levels and r²SCAN's", "program": "The DFT code and BoltzTraP2 26.3.1", "known_error": "In our only tests with gaps over 1 eV in r²SCAN, on three oxides and TiCoSb, whose gaps reach 2.2 eV, it fell short of all 14 measured coefficients, typically by a third. Our checks add no k-points between the lines that a note describes, so a value can occasionally be off by several times what they show, above all where many bands cross near an edge, as in a supercell."}, "notes": ["Each mass is that of one parabolic band with as many electrons and the same conductivity or Seebeck coefficient.", "The values without an axis are for grains of all orientations side by side.", "While one sign of carrier conducts, the coefficient depends on how the relaxation time changes with energy, and not on its length. The second set of values has scattering in proportion to the density of states, which in doped crystals missed measurements by more, nearly always falling short, and sometimes had the wrong sign.", "The highest power factor is sought among the dopings of 10¹⁷ to 10²¹ per cm³ that give the coefficient the carriers' own sign, and leave the Fermi level within 0.5 eV of the gap.", "Doping only moves the Fermi level in the static crystal's bands, which is crude at 10²¹ per cm³. Phonon drag and polarons are left out, and whether the crystal can be so doped or so heated isn't calculated.", "The remaining notes are on the crystal's structure and ground state.", "The gap in r²SCAN is typically 20 to 30% too narrow, by our tests."], "values": {"net_doping_per_cm3": [1e+18, 1e+19, 1e+20, 1e+21], "seebeck_coefficient_microvolt_per_K": {"300 K": [-547, -351, -166, -48], "600 K": [-642, -444, -252, -95], "900 K": [-705, -507, -312, -141]}, "seebeck_coefficient_with_scattering_by_density_of_states_microvolt_per_K": {"300 K": [-496, -299, -119, -6], "600 K": [-580, -382, -190, -30], "900 K": [-636, -438, -242, -70]}, "seebeck_coefficient_by_axis_microvolt_per_K": {"a": {"300 K": [-551, -354, -170, -55], "600 K": [-652, -454, -262, -110], "900 K": [-722, -523, -329, -161]}, "b": {"300 K": [-545, -348, -163, -43], "600 K": [-633, -435, -242, -74], "900 K": [-681, -482, -286, -100]}, "c": {"300 K": [-541, -344, -158, -26], "600 K": [-620, -422, -227, -56], "900 K": [-666, -468, -271, -86]}}, "conductivity_over_relaxation_time_1e18_per_ohm_m_s": {"300 K": [0.019, 0.19, 1.9, 14], "600 K": [0.016, 0.16, 1.6, 12], "900 K": [0.013, 0.13, 1.3, 10]}, "conductivity_over_relaxation_time_by_axis_1e18_per_ohm_m_s": {"a": {"300 K": [0.034, 0.33, 3.3, 27], "600 K": [0.03, 0.3, 2.9, 24], "900 K": [0.025, 0.25, 2.5, 21]}, "b": {"300 K": [0.013, 0.13, 1.3, 8.7], "600 K": [0.011, 0.11, 1.0, 7.1], "900 K": [0.008, 0.08, 0.77, 5.5]}, "c": {"300 K": [0.011, 0.11, 1.1, 5.8], "600 K": [0.0086, 0.086, 0.81, 4.7], "900 K": [0.006, 0.059, 0.57, 3.6]}}, "fermi_level_above_the_conduction_band_bottom_eV": {"300 K": [-0.1, -0.04, 0.04, 0.2], "600 K": [-0.26, -0.14, -0.01, 0.17], "900 K": [-0.45, -0.27, -0.09, 0.13]}, "conductivity_mass_in_electron_masses": {"300 K": [1.5, 1.5, 1.5, 2.0], "600 K": [1.7, 1.7, 1.8, 2.4], "900 K": [2.2, 2.2, 2.2, 2.8]}, "seebeck_mass_in_electron_masses": {"300 K": [1.5, 1.5, 1.5, 1.6], "600 K": [1.6, 1.6, 1.6, 1.7], "900 K": [1.7, 1.7, 1.7, 1.9]}, "highest_power_factor_over_relaxation_time_1e10_W_per_m_K2_s": {"300 K": 5.3, "600 K": 13, "900 K": 20}, "doping_at_that_power_factor_per_cm3": {"300 K": 1e+20, "600 K": 4e+20, "900 K": 7e+20}, "seebeck_coefficient_at_that_power_factor_microvolt_per_K": {"300 K": -140, "600 K": -152, "900 K": -160}, "gap_of_these_bands_eV": 3.88}, "structure": {"cell": {"a": 3.804, "b": 10.061, "c": 10.006}, "sites": [["Mg", "8f", 0, 0.1426, 0.0576], ["W", "4c", 0, 0.8223, 0.25], ["O", "4c", 0, 0.2838, 0.25], ["O", "8f", 0, 0.0446, 0.6243], ["O", "8f", 0, 0.2995, 0.5947]], "relaxed_in": "r²SCAN", "starting_structure": "a calculated one from the Alexandria database"}, "ground_state": {"method": "r²SCAN", "program": "dft", "energy_above_hull_meV_per_atom": 74, "magnetic_order": "none"}, "notes_on_the_results": {"notes": ["The bands are r²SCAN's, corrected by a fit to HSE06's own levels at 41 k-points. Near the edges the fit misses a point that is left out of it by about 3 meV, on average.", "The bands have a gap of 3.88 eV, against a gap of 2.82 eV in r²SCAN with spin–orbit coupling.", "Within 0.3 eV of their bottom, the conduction bands have minima at the zone-boundary point k = (0, 1, 0) (one valley). Here k is in the reciprocal axes of the conventional cell. Valleys with a barrier of under 15 meV between them count as one. Where two bands cross, the interpolation can make the crossing look like a valley.", "The sums count the calculated bands' states within 1.2 eV of the band edges, with BoltzTraP2's limit on the Fermi function's argument (fd._FD_XMAX) set to 60. For the second set, our script finds the mean squared velocity at each energy in bins of 0.005 meV, on up to eight randomly shifted k-meshes.", "BoltzTraP2 interpolated the bands from 576 k-points that symmetry leaves distinct, and misses further points near the edges by about 1 meV. The crystal's lattice planes lie up to 10.0 Å apart, so each k-point near a band edge was put on a line of 16 across the zone, at right angles to those planes. As a check, the sums were repeated with lines of half as many, and with a Fourier series that is smoother from one line to the next, each time with other random shifts. That changes the given tables of Seebeck coefficients and conductivities by 5% or less, with a coefficient's size taken as at least 86 μV/K and at most 500."]}, "run_times": {"this_property": ["r²SCAN+SOC single point with band energies, 9 runs (16 atoms, 48 k-points): from 8 s (bands at 4 k-points) to 2.9 min (bands at 111 k-points) on 16 vCPUs, summing to 6.9 min.", "Gaussian-process model of a hybrid's correction to the bands, 3 runs: 2 s each on 4 vCPUs (Intel Xeon), summing to 6 s.", "HSE06+SOC single point with band energies, 2 runs (16 atoms, 24 k-points, light settings): 2.0 min (bands at 18 k-points) and 2.1 min (bands at 12 k-points) on 16 vCPUs (AMD EPYC).", "BoltzTraP2, band interpolation and Boltzmann transport, 3 runs (16 atoms, 12 bands): from 27 s (318 irreducible k-points) to 41 s (576 irreducible k-points) on 4 vCPUs (AMD EPYC), summing to 97 s.", "BoltzTraP2, band interpolation and search for valleys (16 atoms, 12 bands, 138 irreducible k-points): 2 s on 4 vCPUs (AMD EPYC).", "Together these used 3.1 vCPU-hours."]}}